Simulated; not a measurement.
{"property": "XPS core-level shifts at a defect", "host": "rhombohedral LaAlO₃", "formula": "LaAlO3", "space_group": "R-3c", "defect": "N on a site of O next to a vacancy of Al", "symbol": "N_O–v_Al(+2)", "charge": 2, "series": ["Core-level shifts of the host's atoms around a guest on a site of O next to a vacancy of Al in rhombohedral LaAlO₃"], "method": "Every value is calculated by DFT, and not measured, in the plane-wave PAW program VASP 6.6.1. The cell has 160 sites, on a lattice from r²SCAN in our DFT code, with one mean-value k-point, a cutoff of 410 eV and the PAW files Al_GW, La, N and O. The start is the lowest state of this charge in an earlier search of many sites, shapes and spins, in r²SCAN and HSE06. Its relaxation is in the meta-GGA r²SCAN, as a closed shell. That state's bonds, charges and core levels are used to choose at most three atoms, within 5.5 Å of the defect. On that structure, r²SCAN, the screened hybrid HSE06 and the GGA PBEsol give each one's binding energy as the difference of two total energies (ΔSCF), without and with a whole core hole. Its electron leaves the cell, the valence electrons relax, and the atoms and the other core electrons are held. The hole has no spin, and there is no spin–orbit coupling. Such an energy holds a constant of the PAW file, so only its shift is given, from a reference in the same supercell. Our own code aligns each cell with the perfect one by its far atoms' core levels, and takes out the potential of a charged defect's images, as Kumagai and Oba's point charges (Phys. Rev. B 89, 195205) in the crystal's calculated static permittivity. Bader charges are from critic2, with the smooth valence density summed in the whole density's basins, so they can differ from all-electron ones. The warm-ups start from neutral atoms' density, which in a charged cell draws a harmless warning from VASP's mixer (BRMIX).", "definitions": "A positive shift is to a higher binding energy. It's that between two peaks of one sample, with one Fermi level, in the limit of few defects. A defect that moves the Fermi level also moves all the peaks together, which isn't counted. A charged defect's own potential is counted, with no screening by free carriers or by a nearby defect of the other sign. The initial-state part is from the Kohn–Sham core level in the ground state, and the screening part is the rest, which is negative where the electrons screen the hole better than at the reference. The final state is the one that an SCF with a closed shell reached, and there are no satellites, widths or intensities. Few atoms lie beside a dilute defect, so a shift doesn't show that its peak could be seen. A small v is a vacancy.", "lab_check": "This method missed its lab check, whose mark was a mean miss of 25%. On 36 shifts of a host's atom with one or two known bonds changed, r²SCAN's mean miss was 0.63 eV, or 56% of the measured shifts' mean size (59% in HSE06 and 52% in PBEsol). Of the 34 that were measured at 0.3 eV or more, it gave 33 the right sign and 1 almost no shift, but it gave the smaller shift of Si–H in silicon the wrong sign. All are lines of O, C, Si, Ge or As, so no metal's line was checked, and none was measured at a lone defect in a bulk crystal. They are of the same bond at a surface, at an interface or in a film, where its strain, screening and charge differ. Our shift was too large in 13 of the 14 where our defect was charged (mostly O–H), and too small in 15 of the 22 where it was neutral. On 6 shifts between two forms of a guest, mostly in heavily doped or implanted samples, r²SCAN's mean miss was 2.55 eV (89%), with every sign right. Most of that miss is from two shifts in SiO₂ between forms of opposite charge, which it made about 2.5 times too large.", "known_error": "In our tests in r²SCAN, a cell about twice as large moved 35 shifts at 16 charged defects by a mean 0.02 eV (1.5% of their mean size) and at most 0.08, and 12 shifts at 6 neutral ones by a mean 0.04 eV (6%) and at most 0.15, at a deep defect in silicon. A cutoff of 600 eV with harder PAW files for the light elements moved 20 shifts by a mean 0.01 eV (0.7%). Like atoms' core levels in the perfect cells differ by up to 0.04 eV, and mostly by under 0.01, so a shift of under 0.1 eV means little. Searching 61 defects again, with three times the random moves, found a lower state at 7 of their 183 stable charges (4%).", "notes": ["In our tests on a few gas molecules, the frozen core of this PAW file for Al put two Al 2p shifts a mean 0.15 eV (12%) off all-electron ΔSCF's in PySCF."], "lines": [{"line": "N 1s", "atom": "N1", "which": "the defect's own N", "neighbours_in_r²SCAN": "2 O at 1.28 Å and 3 La at 2.75 to 3.12 Å", "Bader_charge_in_r²SCAN_e": 0.53, "against": "the line of N_O(-1) in the same crystal", "no_value": {"r²SCAN": "With the core hole, the electrons didn't pass our tests of convergence."}}, {"line": "O 1s", "atom": "O2", "which": "the O whose bonds the defect changes most, or one of several such, which is on or near a site of its own, 1.3 Å from the nearest part of the defect", "neighbours_in_r²SCAN": "1 N at 1.28 Å and 4 La at 2.67 to 3.00 Å", "Bader_charge_in_r²SCAN_e": -0.74, "against": "the line of O in the perfect crystal", "note": "With the hole the lowest empty level lies only 0.04 eV in r²SCAN and 0.04 eV in PBEsol above the highest filled one, at this k-point, and the far atoms feel only part of the charge that they do of a hole in the perfect crystal (64% in r²SCAN and 60% in PBEsol). So some charge may have fallen towards that hole, or another final state may lie close by, and this shift is less sure.", "shift_eV": {"r²SCAN": 3.61, "HSE06": 4.04, "PBEsol": 3.36}, "agreement_between_methods": "The three methods agree on the sign. They span 0.68 eV, or 19% of their mean size.", "parts_in_r²SCAN_eV": {"initial_state": 4.12, "screening": -0.51}, "alignment_and_images_included_in_r²SCAN_eV": 0.17, "reference_sites_in_r²SCAN": [{"neighbours": "2 Al at 1.90 Å and 4 La at 2.52 to 2.85 Å", "Bader_charge_e": -1.55}]}, {"line": "Al 2p", "atom": "Al17", "which": "the Al whose bonds the defect changes most, or one of several such, which is on or near a site of its own, 3.6 Å from the nearest part of the defect", "neighbours_in_r²SCAN": "5 O at 1.78 to 1.88 Å", "Bader_charge_in_r²SCAN_e": 2.5, "against": "the line of Al in the perfect crystal", "shift_eV": {"r²SCAN": 0.43, "HSE06": 0.47, "PBEsol": 0.42}, "agreement_between_methods": "The three methods agree on the sign. They span 0.05 eV, or 11% of their mean size.", "parts_in_r²SCAN_eV": {"initial_state": 0.43, "screening": 0.0}, "alignment_and_images_included_in_r²SCAN_eV": 0.16, "reference_sites_in_r²SCAN": [{"neighbours": "6 O at 1.90 Å", "Bader_charge_e": 2.52}]}], "structure_in_r²SCAN": {"shape": "One N lies 0.92 Å from a 6-fold site of Al, with 2 O at 1.28 Å and 3 La at 2.75 to 3.12 Å. A 6-fold site of O is empty, 1.34 Å from the N. Of the host's other atoms, these have drawn apart: Al–O from 1.90 to 2.48 Å.", "largest_force_eV_per_Å": 0.02, "triplet_above_the_closed_shell_at_this_structure_and_k_point_eV": 1.72, "nearest_and_most_shifted_atoms": {"columns": "atom, x, y and z (Å from the defect's middle), Bader charge (e), and initial-state shift (eV; Al 2p, La 3d, N 1s and O 1s) from its own site in the perfect crystal, or for one of the defect's own atoms from its reference", "rows": ["N1 0.568 -0.071 -0.349 +0.53 +9.34", "O2 1.686 -0.162 0.256 -0.74 +4.12", "O3 0.591 -0.706 -1.460 -0.76 +4.09", "Al4 -1.919 -0.952 1.533 +2.48 +0.36", "O5 -1.831 0.705 2.396 -1.56 +0.56", "La6 -1.766 2.284 0.284 +2.16 +0.40", "O7 -3.083 -0.159 0.301 -1.56 +0.55", "O8 -0.578 1.629 -1.847 -1.44 -0.42", "O9 -0.358 -1.445 2.410 -1.56 +0.49", "O10 0.966 2.333 0.480 -1.45 -0.48", "O11 -1.611 -2.301 0.296 -1.56 +0.49", "La12 0.869 -2.694 0.436 +2.13 +0.04", "O13 2.383 1.320 -1.904 -1.45 -0.42", "La14 0.851 0.802 2.631 +2.15 +0.16", "La15 -1.981 -0.832 -1.926 +2.15 +0.23", "La16 3.590 -0.820 -1.880 +2.15 +0.12", "Al17 0.877 -2.548 -3.006 +2.50 +0.43", "O18 -3.111 -1.778 2.556 -1.58 +0.55"]}, "references": {"N_O(-1)": "One N lies on a 6-fold site of O, with 2 Al at 1.90 Å and 4 La at 2.46 to 2.76 Å."}, "primitive_cell_Å": ["-2.6844 1.5498 4.3704", "-2.6844 -1.5498 -4.3704", "0.0000 -3.0997 4.3704"], "supercell_matrix": [[-1, 1, -1], [-1, 1, 3], [3, 1, -1]], "nearest_image_Å": 13.1}, "run_times": ["r²SCAN relaxation in VASP, with core levels and a triplet's single point, 2 runs (159 to 160 atoms): 1,467 to 4,519 s each on 16 vCPUs (AMD EPYC, Intel Xeon).", "r²SCAN relaxation of the perfect cell in VASP, with core levels (160 atoms): 335 s on 16 vCPUs (Intel Xeon).", "r²SCAN single point in VASP, and its Bader charges in critic2, 3 runs (159 to 160 atoms): 338 to 720 s each on 16 vCPUs (AMD EPYC, Intel Xeon).", "r²SCAN single points without a core hole and with each, in VASP, from a semilocal warm-up, 4 runs (159 to 160 atoms): 584 to 4,517 s each on 16 vCPUs (AMD EPYC, Intel Xeon).", "HSE06 single point without a core hole, in VASP, from a semilocal warm-up, 2 runs (159 to 160 atoms): 1,599 to 1,939 s each on 16 vCPUs (AMD EPYC).", "HSE06 single point with a core hole, in VASP, from a semilocal warm-up, 4 runs (159 to 160 atoms): 1,308 to 3,488 s each on 16 vCPUs (AMD EPYC, Intel Xeon).", "PBEsol single points without a core hole and with each, in VASP, from a semilocal warm-up, 3 runs (159 to 160 atoms): 439 to 890 s each on 16 vCPUs (AMD EPYC).", "PBEsol single point without a core hole, in VASP, from a semilocal warm-up (160 atoms): 353 s on 16 vCPUs (AMD EPYC)."]}